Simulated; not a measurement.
{"formula": "CaSbF5", "space_group": "Pbcm", "property": "band gap", "method": {"name": "HSE06, without phonons or spin–orbit coupling, but for the values that name the coupling", "program": "dft"}, "notes": ["The change that spin–orbit coupling makes to the gap is from HSE06 made self-consistent with it.", "Coordinates of k are in the reciprocal axes of the conventional cell."], "structure": {"cell": {"a": 4.107, "b": 8.27, "c": 11.381}, "sites": [["Ca", "4c", -0.0139, 0.25, 0], ["Sb", "4d", 0.3697, 0.0575, 0.25], ["F", "4d", 0.0236, 0.2212, 0.25], ["F", "8e", 0.0522, 0.5118, 0.6099], ["F", "8e", 0.5046, 0.7167, 0.1091]], "relaxed_in": "r²SCAN", "starting_structure": "a calculated one from the Open Quantum Materials Database"}, "values": {"band_gap_eV": 6.15, "gap_type": "indirect", "valence_top_at": "zone-boundary point k = (0.5, 0, 0)", "conduction_bottom_at": "Γ", "least_direct_gap_eV": 6.26, "least_direct_gap_at": "Γ", "band_gap_with_spin_orbit_eV": 6.1, "least_direct_gap_with_spin_orbit_eV": 6.21}, "ground_state": {"method": "r²SCAN", "program": "dft", "energy_above_hull_meV_per_atom": 12, "band_gap_eV": 5.28, "band_gap_with_spin_orbit_eV": 5.23, "magnetic_order": "none"}, "notes_on_the_results": {"on_the_method": {"known_error": "In our tests on 19 halides to which it gave over 6 eV, HSE06 was 2 eV narrower than the measured gap on average."}}, "run_times": {"this_property": ["HSE06 single point with band energies (28 atoms, 20 k-points, bands at 6 k-points): 27 s on 16 vCPUs (Intel Xeon).", "HSE06 single point (28 atoms, 8 k-points): 22 s on 16 vCPUs (Intel Xeon).", "HSE06+SOC single point (28 atoms, 8 k-points): 2.2 min on 16 vCPUs (Intel Xeon).", "Together these used 49 vCPU-minutes."]}}